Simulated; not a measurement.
{"formula": "Ag3SnP7", "space_group": "P2_1/m", "property": "lattice thermal conductivity", "of": {"temperature_K": 600}, "method": {"name": "the phonons' Boltzmann equation with three-phonon, four-phonon and isotope scattering, and wave-like tunnelling between branches, on forces from r²SCAN", "program": "The DFT code, phono3py 4.13 and FourPhonon 1.3, with our own scripts for the force constants", "known_error": "In our test of r²SCAN near 300 K on 7 crystals with such strongly damped phonons, it was typically a factor of 1.4 from the measured value, and mostly too low."}, "notes": ["The conductivity is a mean over directions, for the perfect lattice as it is at 0 K, whether or not that survives to this temperature.", "The force constants were fitted to the forces in 70 randomly displaced supercells, with Born charges found by perturbation theory with r²SCAN.", "The strongest bonds set the cubic forces' share, which says little of a loosely held atom.", "The carriers' medians are weighted by the heat that each mode carries, and that of the free path needn't be the product of the other two. These medians follow whichever modes still carry the heat, so more scattering can raise them.", "Branches are counted from the lowest at each wavevector.", "The phonons' mesh has 315 wavevectors, and a listed mode's share of the heat is that of all its equivalent wavevectors together. The modes nearest Γ also stand for the longer waves that the mesh misses, so their shares, and those of the lowest frequencies, depend on the mesh. The four-phonon rates are sampled at random, so the lifetime and share of a mode that is scattered mostly that way can be far off.", "Tunnelling between branches is in the conductivity, and is left out of the shares of the heat and of the medians.", "An element's sites are numbered in the order in which the structure lists them.", "Wavevectors q are in the reciprocal axes of the conventional cell.", "The values leave out spin–orbit coupling."], "caution": "Some of these results are doubtful; see the notes after them.", "structure": {"cell": {"a": 6.387, "b": 11.139, "c": 6.539, "beta": 108.28}, "sites": [["Ag", "2e", 0.0745, 0.25, 0.3252], ["Ag", "4f", 0.3084, 0.6033, 0.684], ["Sn", "2e", 0.6922, 0.25, 0.9569], ["P", "2e", 0.2695, 0.25, 0.7257], ["P", "4f", 0.1664, 0.081, 0.8412], ["P", "4f", 0.1958, 0.5901, 0.2833], ["P", "4f", 0.2788, 0.0888, 0.195]], "relaxed_in": "r²SCAN", "starting_structure": "a measured one from the Crystallography Open Database"}, "values": {"conductivity_W_per_m_K": 1.4, "conductivity_by_axis_W_per_m_K": {"a": 1.4, "b": 1.3, "c": 1.4}, "principal_conductivities_W_per_m_K": [1.3, 1.3, 1.5], "isotopically_pure_conductivity_W_per_m_K": 1.4, "conductivity_in_100_nm_grains_W_per_m_K": 0.99, "conductivity_by_axis_within_one_100_nm_grain_W_per_m_K": {"a": 0.98, "b": 1.0, "c": 0.97}, "frequency_below_which_heat_is_carried_in_100_nm_grains_cm-1": {"50%": 40, "90%": 124}, "percent_of_heat_by_the_lowest_three_branches_in_100_nm_grains": 75, "lattice_thermal_diffusivity_mm2_per_s": 0.7, "isochoric_heat_capacity_MJ_per_m3_K": 1.99, "heat_carriers": {"median_free_path_nm": 40, "median_speed_km_per_s": 2.4, "median_lifetime_ps": 12, "percent_of_heat_capacity_that_carries_half_the_heat": 0.3}, "frequency_below_which_heat_is_carried_cm-1": {"50%": 33, "90%": 88}, "percent_of_heat_by_frequency_cm-1": {"0 to 20": 17, "20 to 40": 46, "40 to 60": 21, "60 to 80": 4, "80 to 100": 4, "100 to 120": 1, "120 to 140": 1, "140 to 160": 1, "over 160": 5}, "percent_of_heat_by_branch": {"1": 42, "2": 23, "3": 17, "4": 1, "5": 1, "6": 0, "7 to 66": 14}, "modes_that_carry_the_most_heat": [{"branch": 1, "at": "q = (1/9, 0, 0)", "equivalent_wavevectors": 2, "frequency_cm-1": 15, "speed_km_per_s": 2.7, "lifetime_ps": 87, "percent_of_heat": 5.1}, {"branch": 1, "at": "q = (0, 0, 1/7)", "equivalent_wavevectors": 2, "frequency_cm-1": 17, "speed_km_per_s": 2.3, "lifetime_ps": 74, "percent_of_heat": 3.8}, {"branch": 1, "at": "q = (1/9, 1/5, 0)", "equivalent_wavevectors": 4, "frequency_cm-1": 21, "speed_km_per_s": 3.0, "lifetime_ps": 28, "percent_of_heat": 3.6}, {"branch": 1, "at": "q = (0, 1/5, 1/7)", "equivalent_wavevectors": 4, "frequency_cm-1": 23, "speed_km_per_s": 2.9, "lifetime_ps": 26, "percent_of_heat": 3.5}, {"branch": 1, "at": "q = (1/9, 1/5, −1/7)", "equivalent_wavevectors": 4, "frequency_cm-1": 23, "speed_km_per_s": 2.4, "lifetime_ps": 34, "percent_of_heat": 3.1}, {"branch": 3, "at": "q = (0, 1/5, 0)", "equivalent_wavevectors": 2, "frequency_cm-1": 29, "speed_km_per_s": 4.5, "lifetime_ps": 18, "percent_of_heat": 2.9}, {"branch": 1, "at": "q = (0, 1/5, 0)", "equivalent_wavevectors": 2, "frequency_cm-1": 13, "speed_km_per_s": 2.2, "lifetime_ps": 66, "percent_of_heat": 2.7}, {"branch": 3, "at": "q = (0, 0, 1/7)", "equivalent_wavevectors": 2, "frequency_cm-1": 41, "speed_km_per_s": 4.9, "lifetime_ps": 11, "percent_of_heat": 2.6}], "heat_capacity_weighted_anharmonic_linewidth_percent_of_frequency": 4.0, "that_linewidth_without_four_phonon_scattering_percent": 2.3, "cubic_forces_at_classical_thermal_displacements_percent_of_harmonic": 25, "four_phonon_percent_of_heat_carrying_phonons_scattering": 16, "tunnelling_percent_of_conductivity": 12}, "ground_state": {"method": "r²SCAN", "program": "dft", "energy_above_hull_meV_per_atom": 0, "magnetic_order": "none"}, "notes_on_the_results": {"notes": ["The direction of the lowest principal value lies along b.", "The conductivity would be 25% higher without four-phonon scattering, and unchanged in the relaxation-time approximation.", "Our own correction for the longest sound waves, which phono3py's mesh samples poorly, gives 18% of the conductivity.", "The grains' walls are taken to scatter every phonon. The conductivity in grains includes 0.17 W/(m K) of tunnelling, which was calculated again with the walls' scattering added to the modes' widths. The values by axis within one grain include tunnelling.", "Tunnelling isn't calculated again for the mean values without four-phonon scattering and with one isotope of each element, but is held at 0.17 W/(m K).", "By the fitted force constants, the lowest optical mode at Γ is 55 cm⁻¹, with 72% of its kinetic energy on Ag (41% on Ag1 and 31% on Ag2) and 19% on Sn; and the lowest mode of the waves that double the cell, at q = (0, 1/2, 0), is 33 cm⁻¹, with 52% of its kinetic energy on Ag (32% on Ag2 and 20% on Ag1), 29% on P and 19% on Sn. Under 40 cm⁻¹ the fit can be off by tens of cm⁻¹, and can hide a weak instability. A mode can be low because its atoms are heavy, so these shares needn't show which atom is held most loosely.", "At 600 K its phonons are strongly damped. Heat then also shifts their frequencies, which is left out, and can change the value by a third or more.", "A separate calculation of its harmonic spectrum, by frozen waves, found no imaginary mode at its own wavevectors.", "The remaining notes are on the crystal's structure and ground state.", "At its size, the gap in r²SCAN is typically 20 to 40% too narrow, by our tests, and can be under half the real one."]}, "run_times": {"this_property": ["Drawing of randomly displaced supercells: 2 s on 4 vCPUs (AMD EPYC).", "r²SCAN single point, 74 runs: from 13 s (66 atoms, 6 k-points) to 53 s (110 atoms, 8 k-points) on 16 vCPUs, summing to 28 min.", "r²SCAN DFPT permittivity and Born charges with their ground state (22 atoms, 48 k-points, 144-point k-mesh for the density and further k-points of its own for the field's response): 5.4 min on 16 vCPUs (AMD EPYC).", "phono3py and FourPhonon, phonon Boltzmann transport with three-phonon scattering and randomly sampled four-phonon processes, after a fit of force constants to given forces (22 atoms, 315 three-phonon q-points): 9.3 min on 16 vCPUs (AMD EPYC).", "Together these used 11 vCPU-hours."]}}